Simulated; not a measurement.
{"formula": "NaCr3O8", "space_group": "C2/m", "property": "magnetic ordering temperature, exchange couplings and magnons", "method": {"name": "r²SCAN+U (U = 1 eV on Cr) fit to collinear orders' energies, with a classical Monte Carlo", "program": "The DFT code and UppASD 6.0.2", "known_error": "On oxides and fluorides with a U it was mostly too low, and came within a quarter of the measured ordering temperature for 7 of 9 in our first test but only 1 of 11 in a second, where it gave 0.1 to 2 times the measured one, and it was far too high for a ferromagnetic iodide."}, "notes": ["These values belong to the calculated collinear order, which may well not be the real one, and another order would have others.", "The couplings are from the energies of collinear orders, with the relaxed crystal held. 10 runs were made, in cells of up to 24 atoms. The k-meshes have 30 to 36 points.", "The model leaves out anisotropy, which can hold a collinear order against a small gain.", "The Curie–Weiss temperature is much rougher than an ordering temperature, and can have the wrong sign where couplings compete.", "A coupling's neighbours are the number of such pairs that an atom of its first site has, on average.", "With the same couplings, quantum spins S would have mean-field and Curie–Weiss temperatures (S + 1)/S times as large as these classical ones.", "With a U the couplings and magnons may still be too strong. Classical spins order too low, which can hide that in the temperature.", "An element's sites are numbered as they come in the structure.", "The remaining notes are on the crystal's structure and ground state.", "In our tests on oxides, the gap in r²SCAN with a U missed measured ones by 0.5 eV on average, and was about as often too wide as too narrow.", "r²SCAN+U can choose the wrong magnetic order, or give one to a crystal that really has none."], "caution": "Some of these results are doubtful; see the notes after them.", "structure": {"cell": {"a": 8.458, "b": 5.468, "c": 6.801, "beta": 89.5}, "sites": [["Na", "2a", 0, 0, 0], ["Cr", "2c", 0, 0, 0.5], ["Cr", "4i", 0.3608, 0, 0.274], ["O", "4i", 0.2263, 0, 0.4481], ["O", "4i", 0.2811, 0, 0.0637], ["O", "8j", 0.0274, 0.2478, 0.7061]], "relaxed_in": "r²SCAN+U (U = 1 eV on Cr)", "starting_structure": "a calculated one from the Materials Project"}, "values": {"neel_temperature_K": null, "mean_field_temperature_K": null, "curie_weiss_temperature_K": -1.9, "model_keeps_the_order": false, "magnon_bandwidth_meV": null, "mean_spins_with_what_they_induce_μB": {"Cr1": 3.0}, "chief_couplings": [{"pair": "Cr1–Cr1", "distance_Å": 5.04, "neighbours": 4, "spins": "half opposed", "J_meV": 2.18}, {"pair": "Cr1–Cr1", "distance_Å": 5.47, "neighbours": 2, "spins": "opposed", "J_meV": -4.61}, {"pair": "Cr1–Cr1", "distance_Å": 6.8, "neighbours": 2, "spins": "opposed", "J_meV": 0.0}, {"pair": "Cr1–Cr1", "distance_Å": 8.43, "neighbours": 4, "spins": "half opposed", "J_meV": 0.0}, {"pair": "Cr1–Cr1", "distance_Å": 8.73, "neighbours": 4, "spins": "parallel", "J_meV": 0.0}]}, "ground_state": {"method": "r²SCAN+U", "program": "dft", "energy_above_hull_meV_per_atom": 0, "magnetic_order": "antiferromagnetic"}, "notes_on_the_results": {"notes": ["They are fitted to E = −Σ J e·e over pairs of unit vectors, so a positive J favours parallel spins. There are 5 couplings, out to 8.7 Å, which take in those of longer bonds. The fit has no separate term for 2 bonds within that reach. They have as many terms as there are energies, so nothing tests the fit.", "All of one atom's couplings add up to: Cr1 +9.24 meV. In such a sum each counts as positive where it favours this order. In the model, parallel spins lie 4.9 meV per spin above this order, with the structure held.", "Cooled in UppASD, the model ends in a spiral or canted state, 0.51 meV per spin below this order. That gain is 9.9% of the cooled state's energy. In that state the Cr1–Cr1 pairs at 5.04 Å that are opposed in this order have a mean cosine of +0.22, and the Cr1–Cr1 pairs at 5.04 Å that are parallel in this order have a mean cosine of +0.22.", "In a classical Monte Carlo (UppASD) the cooled state orders at 9.3 K, against 39 K in mean field. Since that state isn't the collinear order that was calculated, neither of its temperatures is given as a value. In one direction its order has next to no stiffness, since its layers or chains are hardly coupled or since couplings cancel, and a lone layer or chain of such spins never quite orders. So the Monte Carlo's figure is only an estimate: the temperature at which the order spreads across the finite sample that was simulated, or across one of its layers. Whether and where the real crystal orders would depend on its anisotropy and on quantum fluctuations, which are left out."]}, "run_times": {"this_property": ["r²SCAN+U single point, 8 runs (24 atoms, spin-polarised): from 9 s to 12 s (both of those: 36 k-points) on 16 vCPUs (AMD EPYC), summing to 83 s.", "r²SCAN+U single point, 2 runs (24 atoms, 30 k-points, spin-polarised): 18 to 20 s each on 4 vCPUs (AMD EPYC).", "UppASD, classical Heisenberg Monte Carlo temperature scan with the model's ground state (2 spins and 16 couplings per cell, supercells of some thousands of spins): 77 s on 16 vCPUs (AMD EPYC).", "Together these used 45 vCPU-minutes."]}}